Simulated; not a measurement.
{"formula": "La2Au4InGa3", "space_group": "P-4m2", "property": "electric field gradients and quadrupole couplings", "method": {"name": "r²SCAN", "program": "dft", "known_error": "These runs use's own PAW data, which differ from the ground state's."}, "notes": ["The gradients are for atoms at rest. Vzz is the tensor's principal value of largest size. A coupling is the size of eQVzz/h, for the isotope's tabulated quadrupole moment Q (Stone, IAEA, INDC(NDS)-0833, 2021). A site's number counts its element's sites in the structure's order.", "Spin–orbit coupling is left out, which can move the gradients at and beside Au and In. In our tests it moved some heavy elements' by next to nothing, and Bi's in Bi₂Se₃ by over half."], "caution": "Some of these results are doubtful; see the notes after them.", "structure": {"cell": {"a": 4.475, "c": 10.811}, "sites": [["La", "2g", 0, 0.5, 0.2401], ["Au", "1a", 0, 0, 0], ["Au", "1b", 0.5, 0.5, 0], ["Au", "2g", 0, 0.5, 0.6427], ["In", "1c", 0.5, 0.5, 0.5], ["Ga", "1d", 0, 0, 0.5], ["Ga", "2g", 0, 0.5, 0.8749]], "relaxed_in": "r²SCAN", "starting_structure": "a calculated one from the Alexandria database"}, "values": {"sites": {"La": {"Vzz_1e21_V_per_m2": 5.47, "asymmetry": 0.14, "isotope": "139La", "quadrupole_coupling_size_MHz": 27.2, "highest_NQR_line_MHz": 5.82}, "Au1": {"Vzz_1e21_V_per_m2": -6.28, "asymmetry": 0.0, "Vzz_axis": "along c", "isotope": "197Au", "quadrupole_coupling_size_MHz": 83.1, "highest_NQR_line_MHz": 41.6}, "Au2": {"Vzz_1e21_V_per_m2": -6.12, "asymmetry": 0.0, "Vzz_axis": "along c", "isotope": "197Au", "quadrupole_coupling_size_MHz": 80.9, "highest_NQR_line_MHz": 40.5}, "Au3": {"Vzz_1e21_V_per_m2": 1.4, "asymmetry": 0.1, "Vzz_axis": "at right angles to c", "isotope": "197Au", "quadrupole_coupling_size_MHz": 18.5, "highest_NQR_line_MHz": 9.25}, "In": {"Vzz_1e21_V_per_m2": -7.13, "asymmetry": 0.0, "isotope": "115In", "quadrupole_coupling_size_MHz": 133, "highest_NQR_line_MHz": 22.2}, "Ga1": {"Vzz_1e21_V_per_m2": -2.97, "asymmetry": 0.0, "isotope": "69Ga", "quadrupole_coupling_size_MHz": 12.3, "highest_NQR_line_MHz": 6.14}, "Ga2": {"Vzz_1e21_V_per_m2": -0.25, "asymmetry": 0.1, "isotope": "69Ga", "quadrupole_coupling_size_MHz": 1.03, "highest_NQR_line_MHz": 0.515}}}, "ground_state": {"method": "r²SCAN", "program": "dft", "energy_above_hull_meV_per_atom": 6, "magnetic_order": "none"}, "notes_on_the_results": {"notes": ["At Au1, a coarser mesh of k-points changes the gradient by 7%.", "At Au2, a coarser mesh of k-points changes the gradient by 8%.", "At Au3, a coarser mesh of k-points changes the gradient by 11%.", "By Löwdin's projections in the DFT code, Au1's d orbitals hold 9.58 electrons, and dxy + dx²−y² − (dxz + dyz)/2 − dz² is +0.02, with z along the axis of Vzz; Au2's d orbitals hold 9.58 electrons, and dxy + dx²−y² − (dxz + dyz)/2 − dz² is +0.02, with z along the axis of Vzz; Au3's d orbitals hold 9.55 electrons, and dxy + dx²−y² − (dxz + dyz)/2 − dz² is 0.00, with z along the axis of Vzz. These counts move charge from anions to cations, so they compare only between sites with like neighbours, and to about 0.03 electron. A positive imbalance makes Vzz more positive, but uneven p orbitals, which aren't counted, often outweigh it.", "The gradient at Au1, Au2 and Au3 is less sure than the known error says. Those of linear gold(I) were 11 to 38% too small, and those of square-planar gold(III) up to 1.9 mm/s off, most of all where the measured one is near zero.", "At La, In, Ga1 and Ga2, a coarser mesh of k-points may change the gradient by up to a quarter, or by 0.04 × 10²¹ V/m² where it is small."]}, "run_times": {"this_property": ["r²SCAN single point with electric field gradients (10 atoms, 1,960 k-points): 2.0 min on 4 vCPUs (Intel Xeon).", "r²SCAN single point with electric field gradients on a coarser k-mesh as a check (10 atoms, 800 k-points): 72 s on 4 vCPUs (Intel Xeon).", "r²SCAN single point (10 atoms, 384 k-points): 53 s on 4 vCPUs (AMD EPYC).", "Together these used 16 vCPU-minutes."]}}